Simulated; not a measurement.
{"formula": "SrThV2O8", "space_group": "I-4m2", "property": "electric field gradients and quadrupole couplings", "method": {"name": "r²SCAN", "program": "dft", "known_error": "In our tests on 74 crystals, 83 quadrupole couplings of various elements lay typically 10% from the measured ones, and within 25% four times in five, though small ones can be far off."}, "notes": ["The gradients are for atoms at rest. Vzz is the tensor's principal value of largest size. A coupling is the size of eQVzz/h, for the isotope's tabulated quadrupole moment Q (Stone, IAEA, INDC(NDS)-0833, 2021). A site's number counts its element's sites in the structure's order.", "Spin–orbit coupling is left out, which can move the gradients at and beside Th. In our tests it moved some heavy elements' by next to nothing, and Bi's in Bi₂Se₃ by over half.", "We haven't compared a gradient at Th with measurement, so the known error doesn't cover it.", "The remaining notes are on the crystal's structure and ground state.", "In our tests on thirteen oxides of pentavalent V, the gap in r²SCAN was from 13% narrower than the measured one to 30% wider, and more often wider."], "values": {"sites": {"Sr": {"Vzz_1e21_V_per_m2": 2.53, "asymmetry": 0.0, "isotope": "87Sr", "quadrupole_coupling_size_MHz": 18.7, "highest_NQR_line_MHz": 3.11}, "Th": {"Vzz_1e21_V_per_m2": -7.48, "asymmetry": 0.0, "isotope": "229Th", "quadrupole_coupling_size_MHz": 563, "highest_NQR_line_MHz": 169}, "V1": {"Vzz_1e21_V_per_m2": -1.64, "asymmetry": 0.0, "Vzz_axis": "along c", "isotope": "51V", "quadrupole_coupling_size_MHz": 2.07, "highest_NQR_line_MHz": 0.443}, "V2": {"Vzz_1e21_V_per_m2": -7.3, "asymmetry": 0.0, "Vzz_axis": "along c", "isotope": "51V", "quadrupole_coupling_size_MHz": 9.18, "highest_NQR_line_MHz": 1.97}, "O1": {"Vzz_1e21_V_per_m2": 2.54, "asymmetry": 0.08, "isotope": "17O", "quadrupole_coupling_size_MHz": 1.57, "highest_NQR_line_MHz": 0.471}, "O2": {"Vzz_1e21_V_per_m2": 2.03, "asymmetry": 0.34, "isotope": "17O", "quadrupole_coupling_size_MHz": 1.26, "highest_NQR_line_MHz": 0.37}}}, "structure": {"cell": {"a": 7.413, "c": 6.484}, "sites": [["Sr", "2a", 0, 0, 0], ["Th", "2c", 0, 0.5, 0.25], ["V", "2b", 0, 0, 0.5], ["V", "2d", 0, 0.5, 0.75], ["O", "8i", 0.1845, 0, 0.6593], ["O", "8i", 0.3277, 0, 0.0749]], "relaxed_in": "r²SCAN", "starting_structure": "a guess, made by putting other elements into another crystal's structure, and relaxing or resizing it with learned potentials"}, "ground_state": {"method": "r²SCAN", "program": "dft", "energy_above_hull_meV_per_atom": 0, "magnetic_order": "none"}, "notes_on_the_results": {"notes": ["By Löwdin's projections, V1's d orbitals hold 3.26 electrons, and dxy + dx²−y² − (dxz + dyz)/2 − dz² is −0.01, with z along the axis of Vzz; V2's d orbitals hold 3.27 electrons, and dxy + dx²−y² − (dxz + dyz)/2 − dz² is −0.06, with z along the axis of Vzz. These counts move charge from anions to cations, so they compare only between sites with like neighbours, and to about 0.03 electron. A positive imbalance makes Vzz more positive, but uneven p orbitals, which aren't counted, often outweigh it."]}, "run_times": {"this_property": ["r²SCAN single point with electric field gradients (12 atoms, 6×6×6 k-mesh): 18 s on 4 vCPUs (Intel Xeon).", "r²SCAN single point (12 atoms, 6×6×6 k-mesh): 22 s on 4 vCPUs (Intel Xeon).", "Together these used 2.7 vCPU-minutes."]}}